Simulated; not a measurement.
{"formula": "LaRu2P", "space_group": "Cmcm", "property": "relaxed structure and formation energy", "method": {"name": "r²SCAN", "program": "dft", "known_error": "On compounds other than oxides and halides in our tests, it missed measured formation enthalpies by 0.06 eV per atom and volumes by 1.6% on average. Its competing phases and elements may have used any of our builds. Put on one zero, their energies agreed within 0.13 meV per atom in nine of ten, but about one magnetic run in fifty ended in another state."}, "notes": ["A learned potential took the relaxation's first steps, and DFT finished it. No distortion of lower symmetry was looked for, except any that an order of spins or orbitals brings, so the crystal may be unstable against one.", "The hull is built from a list of measured and predicted phases of these elements, in the same method. Most of those were relaxed by a learned potential and then loosely by DFT, which in a few left the potential's cell as it was.", "In our tests the cohesive energies of 22 transition metals missed by 0.4 eV per atom on average, and a compound carries its elements' errors in proportion.", "The states at the Fermi level are averaged over about 0.1 eV.", "A label such as Ru1 counts that element's sites, in the structure's order.", "The formation energy is relative to double hcp La, hcp Ru and black P (measured enthalpies usually start from red P or else from white P, which lies higher).", "Our list of phases has no other structure of this formula, so none was compared.", "The calculation leaves out spin–orbit coupling, which is strong on Ru, and can change or remove the moments, and with them the order and any gap."], "caution": "Some of these results are doubtful; see the notes after them.", "values": {"formation_energy_eV_per_atom": -0.827, "energy_above_hull_meV_per_atom": 85, "cohesive_energy_eV_per_atom": 5.8, "band_gap_eV": 0.0, "states_at_fermi_level_per_eV_per_atom": 0.45, "unenhanced_sommerfeld_coefficient_mJ_per_K2_per_mol_of_atoms": 1.06, "density_g_per_cm3": 8.47, "volume_Å3_per_atom": 18.24, "magnetic_order": "antiferromagnetic", "kind_of_order_is_decided_in_this_method": false, "net_moment_μB_per_formula_unit": 0.0, "dimensions_of_bonding": 3, "is_polar": false, "nearest_neighbours_Å": {"Ru–P": 2.36, "La–Ru": 3.09}, "neighbours": {"La": "10 Ru at 3.09 to 3.33 Å, 4 P at 3.23 Å and 6 La (2 at 3.99, 2 at 4.07 and 2 at 4.17 Å) [1 more P at 3.76 Å]", "Ru1": "1 P at 2.43 Å, 2 Ru at 2.45 Å and 6 La (4 at 3.09 and 2 at 3.18 Å)", "Ru2": "4 P (2 at 2.36 and 2 at 2.39 Å), 4 Ru at 2.91 Å and 4 La (2 at 3.28 and 2 at 3.33 Å) [RuP₄ tetrahedron, angles 104 to 122°]", "P": "5 Ru (2 at 2.36, 2 at 2.39 and 1 at 2.43 Å) and 4 La at 3.23 Å"}, "lowest_mixture_of_other_formulas": [{"formula": "LaP", "space_group": "Fm-3m", "share_of_atoms": 0.5, "formation_energy_eV_per_atom": -1.823, "structure_is_from": "the Materials Project"}, {"formula": "Ru", "share_of_atoms": 0.5}], "energy_above_that_mixture_meV_per_atom": 85}, "structure": {"cell": {"a": 4.175, "b": 17.183, "c": 4.069}, "sites": [["La", "4c", 0, 0.0999, 0.25], ["Ru", "4c", 0, 0.4602, 0.25], ["Ru", "4c", 0, 0.7506, 0.25], ["P", "4c", 0, 0.3185, 0.25]], "relaxed_in": "r²SCAN", "before_relaxation": {"source": "a calculated one from the Alexandria database", "space_group": "Cmcm", "cell": {"a": 4.173, "b": 17.26, "c": 4.092}, "sites": [["La", "4c", 0, 0.0997, 0.25], ["Ru", "4c", 0, 0.4588, 0.25], ["Ru", "4c", 0, 0.7505, 0.25], ["P", "4c", 0, 0.319, 0.25]]}}, "notes_on_the_results": {"notes": ["Through its 4 P, La shares edges with 4 La and 4 Ru, and corners with 4 La (La–P–La 129°) and 12 Ru. Through its 1 P, Ru1 shares corners with 4 La and 4 Ru (Ru–P–Ru 119 to 120°). Through its 4 P, Ru2 shares edges with 4 La and 4 Ru, and corners with 8 La and 8 Ru (Ru–P–Ru 119 to 122°).", "The magnetic order is undecided, since the lowest states are too close to rank with confidence. DFT often gives a metal weak moments that the real one lacks, so this one's may not be real."]}, "run_times": {"relaxation_and_ground_state": ["The learned potential PET-MAD, first guess at the structure, which DFT may not use (8 atoms): 15 s on 4 vCPUs (AMD EPYC).", "r²SCAN single point, 6 runs (8 atoms): from 8 s (280 k-points, light settings) to 36 s (280 k-points, spin-polarised, light settings) on 4 vCPUs (AMD EPYC), summing to 1.9 min.", "r²SCAN single point, 8 runs (spin-polarised): from 15 s (16 atoms, 140 k-points, light settings) to 37 s (16 atoms, 144 k-points, light settings) on 16 vCPUs (AMD EPYC), summing to 3.0 min.", "r²SCAN relaxation (8 atoms, 270 k-points, spin-polarised, 7 steps): 18 s on 16 vCPUs (AMD EPYC).", "r²SCAN single point with band energies (16 atoms, 288 k-points, bands at 164 k-points, spin-polarised): 50 s on 16 vCPUs (AMD EPYC).", "Together these used 75 vCPU-minutes."]}}